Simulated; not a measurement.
{"formula": "Hf3Zr3GaSb2", "space_group": "P-62m", "property": "surface energy and work function", "of": {"face": "(0 0 0 1)", "terminations": ["Zr3Ga, with Hf3Sb2 at 1.96 Å beneath it as cut", "Hf3Sb2, with Zr3Ga at 1.96 Å beneath it as cut"]}, "method": {"name": "r²SCAN on a slab", "program": "dft", "known_error": "In our r²SCAN tests, work functions were 0.2 eV too low on average and up to 0.7 (37 faces of 16 crystals), and five elements' mean surface energies within 21% of measurement; compounds' are untested."}, "notes": ["The surface stress is rough: in our test on one face of a metal, it went from 0.8 to 1.9 N/m with the mesh and the thickness.", "The cut breaks 18.2 Hf–Zr (3.29 to 3.33 Å), 12.1 Zr–Sb (3.02 Å) and 6.1 Hf–Ga (2.68 Å) bonds per nm², for the two new faces together.", "The slab's two sides differ, so its energy and stress are their means, and any pair of numbers is in the order of the terminations.", "The slab is bare and stoichiometric. A learned potential (PET-OMat) chose its cut and starting positions, from which r²SCAN relaxed it, with its middle held. A reconstruction may have been missed, and no other thickness was tried.", "The values leave out spin–orbit coupling."], "structure": {"cell": {"a": 7.552, "c": 3.922}, "sites": [["Hf", "3f", 0.2418, 0, 0], ["Zr", "3g", 0.598, 0, 0.5], ["Ga", "1b", 0, 0, 0.5], ["Sb", "2c", "1/3", "2/3", 0]], "relaxed_in": "r²SCAN", "starting_structure": "a calculated one from the Open Quantum Materials Database", "slab": {"atoms": 27, "thickness_A": 11.8, "surface_cell": {"a": 7.55, "b": 7.55, "gamma": 120.0}}}, "values": {"mean_surface_energy_J_per_m2": 1.9, "work_function_eV": [3.24, 3.99], "mean_tensile_surface_stress_averaged_over_directions_N_per_m": 1.5, "outer_atoms_move_out_from_slab_middle_A": [{"Zr": -0.23, "Ga": 0.17}, {"Hf": -0.07, "Sb": 0.12}]}, "ground_state": {"method": "r²SCAN", "program": "dft", "energy_above_hull_meV_per_atom": 0, "magnetic_order": "none"}, "run_times": {"this_property": ["The learned potential PET-OMat, first guess at the structure, which DFT may not use (9 atoms): 11 s on 4 vCPUs (AMD EPYC).", "The learned potential PET-OMat, screening and relaxations of candidate slabs, 3 runs (at most 112 atoms): from 26 s (1 face) to 2.7 min (10 faces) on 16 vCPUs, summing to 4.4 min.", "r²SCAN relaxation in a fixed cell, 3 runs (cell with vacuum): from 51 s (27 atoms, 25 k-points, 6 steps) to 80 s (27 atoms, 30 k-points, 4 steps) on 16 vCPUs (Intel Xeon), summing to 3.2 min.", "r²SCAN single point, 3 runs (cell with vacuum): from 51 s (27 atoms, 64 k-points) to 1.9 min (27 atoms, 70 k-points) on 16 vCPUs (Intel Xeon), summing to 4.0 min.", "r²SCAN single point, 3 runs (9 atoms): from 62 s (1,088 k-points) to 3.8 min (1,260 k-points) on 4 vCPUs (Intel Xeon), summing to 8.2 min.", "Together these used 3.7 vCPU-hours.", "These runs were for 3 cuts of its faces together."]}}